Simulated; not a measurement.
{"formula": "BaScTe3", "space_group": "C2/m", "property": "electric field gradients and quadrupole couplings", "method": {"name": "r²SCAN+rVV10", "program": "dft", "known_error": "In our tests on 74 crystals, 83 quadrupole couplings of various elements lay typically 10% from the measured ones, and within 25% four times in five, though small ones can be far off."}, "notes": ["The gradients are for atoms at rest. Vzz is the tensor's principal value of largest size. A coupling is the size of eQVzz/h, for the isotope's tabulated quadrupole moment Q (Stone, IAEA, INDC(NDS)-0833, 2021). A site's number counts its element's sites in the structure's order.", "Spin–orbit coupling is left out, which can move the gradients at and beside Te. In our tests it moved some heavy elements' by next to nothing, and Bi's in Bi₂Se₃ by over half.", "The remaining notes are on the crystal's structure and ground state.", "Without spin–orbit coupling, a narrow gap in r²SCAN+rVV10 of a compound of Sb, Te, Hg or Tl can be too wide as well as too narrow."], "values": {"sites": {"Ba": {"Vzz_1e21_V_per_m2": 9.18, "asymmetry": 0.8, "isotope": "137Ba", "quadrupole_coupling_size_MHz": 52.4, "highest_NQR_line_MHz": 28.8}, "Sc": {"Vzz_1e21_V_per_m2": 2.65, "asymmetry": 0.48, "Vzz_axis": "along b (towards a neighbouring Te)", "isotope": "45Sc", "quadrupole_coupling_size_MHz": 14.1, "highest_NQR_line_MHz": 2.95}, "Te1": {"Vzz_1e21_V_per_m2": 9.85, "asymmetry": 0.44}, "Te2": {"Vzz_1e21_V_per_m2": 12.7, "asymmetry": 0.09}, "Te3": {"Vzz_1e21_V_per_m2": 68.5, "asymmetry": 0.4}}}, "structure": {"cell": {"a": 14.645, "b": 6.068, "c": 8.495, "beta": 106.07}, "sites": [["Ba", "4i", 0.1111, 0, 0.3436], ["Sc", "4i", 0.3444, 0, 0.0954], ["Te", "4i", 0.1479, 0, 0.9289], ["Te", "4i", 0.3512, 0, 0.4251], ["Te", "4i", 0.448, 0, 0.832]], "relaxed_in": "r²SCAN+rVV10", "starting_structure": "a calculated one from the Alexandria database"}, "ground_state": {"method": "r²SCAN+rVV10", "program": "dft", "energy_above_hull_meV_per_atom": 137, "magnetic_order": "none"}, "run_times": {"this_property": ["r²SCAN+rVV10 single point with electric field gradients (10 atoms, 120 k-points): 9 s on 16 vCPUs (AMD EPYC)."]}}